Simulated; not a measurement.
{"formula": "AuGeSe", "space_group": "Pca2_1", "property": "optical response and colour of a metal", "method": {"name": "r²SCAN", "program": "dft", "known_error": "In our tests on 21 metals, its reflectance near 633 nm missed the measured one by 4 percentage points in the median, but by 19 to 28 in copper, TiN and AuAl₂, and in an earlier test by 38 in VN."}, "notes": ["The spectrum is that of independent particles, without local fields or spin–orbit coupling. The free electrons' damping isn't calculated, but taken as 0.1 eV. The transitions between bands are smeared by 0.1 eV, and their lifetimes, which would smooth peaks and dips, are left out.", "A reflectance is a flat surface's at normal incidence, and the colour is that of its mirror reflection in daylight. They and ε are means over polarisations. The film is free-standing and has that mean ε, and the sunlight is AM1.5G. The sphere is far smaller than the wavelength, and a value for a range is a mean over photon energy. The dip is the lowest clear local minimum from 390 to 750 nm, and its place is only rough.", "r²SCAN puts the filled d bands of Au too high, so any transitions from them begin too low, in a true metal by some tenths of an eV.", "The lowest plasmon is taken as the first energy at which ε₁ rises through zero with an ε₂ under 2, or under 5 if that zero is sharp. The strongest peak of energy loss can lie far higher. Over 8 eV ε₁ often grazes zero, so the plasmon can be many eV wide, and another zero could have counted. Its energy hasn't been tested against measurement."], "values": {"unscreened_plasma_energy_of_free_electrons_eV": 3.36, "least_unscreened_plasma_energy_over_polarisations_eV": 2.86, "polarisation_of_plasmon_and_onset": "along c", "lowest_plasmon_eV": 17.1, "interband_onset_eV": null, "reflectance_percent": {"450 nm": 47, "550 nm": 54, "633 nm": 54, "650 nm": 54}, "permittivity_at_633_nm": {"ε1": 4.3, "ε2": 24}, "dip_in_reflectance": {"wavelength_nm": 470, "reflectance_percent": 47}, "interband_ε2": {"0.5 eV": 45, "0.75 eV": 24, "1 eV": 17, "1.25 eV": 13, "1.5 eV": 23, "2 eV": 23, "3 eV": 15, "5 eV": 7.1}, "colour_CIELAB": {"L*": 78, "a*": -1, "b*": 6, "C*": 6}, "sunlight_absorbed_by_an_opaque_piece_percent": 48, "daylight_through_a_10_nm_film_percent": 22, "width_of_hyperbolic_range_eV": 0.0, "absorption_of_a_small_sphere_in_water_um2_per_um3": {"400 to 700 nm": 14, "700 to 1350 nm": 5.0}, "mean_interband_ε2_from_800_to_2500_nm": 21}, "structure": {"cell": {"a": 6.286, "b": 6.363, "c": 6.332}, "sites": [["Au", "4a", 0.0108, 0.2352, 0], ["Ge", "4a", 0.1096, 0.1321, 0.383], ["Se", "4a", 0.1142, 0.6383, 0.1047]], "relaxed_in": "r²SCAN", "starting_structure": "a calculated one from the Alexandria database"}, "ground_state": {"method": "r²SCAN", "program": "dft", "energy_above_hull_meV_per_atom": 38, "magnetic_order": "none"}, "notes_on_the_results": {"notes": ["The free electrons' plasma energy is 3.36 eV (2.9 along a, 3.3 along b and 3.9 along c). The plasmon is given for light polarised along c, where the crystal conducts best. That polarisation's ε₁ first rises through zero at 1.02 eV, but with an ε₂ of 12 that is too damped to count as a plasmon. The lowest zero that is sharp, or has little loss, is the plasmon at 17.10 eV.", "Up to 8 eV, the mean ε₂ of the transitions between bands has a local peak of 26 at 1.7 eV. For light polarised along c, the ε₂ of the transitions between bands is already over 1 at 0.3 eV, the lowest energy that is looked at, so no onset is given. A clear window, in which it stays under 1 just above the plasmon, is looked for only where the plasmon lies under 5 eV.", "At 633 nm, depending on the polarisation, it reflects 51% along a, 54% along b and 56% along c, a contrast of 5 points.", "The absorption of a small sphere of it in water has no strong, clear peak between 0.5 and 5 eV, but rises to 63 μm² per μm³ by 5 eV. The sphere's plasmon needs ε₁ near −3.5 and a small ε₂.", "From 2.05 eV to 2.59 eV, ε₁ is negative for one polarisation and positive for another, and that is the widest of several such stretches. But to count as hyperbolic it has to be larger in size than ε₂ in both, and no such range is 0.05 eV wide. Within that stretch it comes nearest at 2.36 eV, where ε is 3.1 + 17i along a, −2.6 + 19i along b and −0.87 + 15i along c."]}, "run_times": {"this_property": ["r²SCAN single point with independent-particle optics (12 atoms, 250 k-points, 173 bands, k·p interpolation between the k-points): 3.1 min on 4 vCPUs (AMD EPYC)."]}}